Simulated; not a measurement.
{"subject": "Diffusion of P along the coincidence interface of Mo(110) with Si-terminated 3C-SiC(111)", "series": ["Solutes and the host's own atoms diffusing along the coincidence interface of Mo(110) with Si-terminated 3C-SiC(111), in which the moving element changes", "Diffusion of P along interfaces of Mo (bcc), in which the liner or cap changes"], "method": "Plane-wave PAW r²SCAN in our DFT code, at a cutoff of 450 eV, with no spin–orbit coupling, zero-point energy, tunnelling or entropy. The periodic cell has 150 sites and one defect, 8.2 Å from its images. Its size is fixed, as are the atoms at its second interface, 13.0 Å away through the Mo and 10.1 Å on the other side. The perfect crystal's cell has 128 sites, and meshes that are about as dense. A learned potential proposed the defect's forms and the hops between them, some of several atoms at once, from 4.5 Å into the Mo, where heights are negative, to 1.0 Å beyond the interface. The guest wasn't tried on the sites of the SiC or inside that, where it may lie lower. An optimiser of ours then relaxed on r²SCAN's forces the forms that might be lowest, and the forms and saddles of the lowest routes, aiming at 0.03 eV/Å, on 5 k-points and with a Gaussian smearing of 0.25 eV. Those runs had no spin. It passed by those of the host's hops that the potential, corrected by the case's DFT results, put about 0.3 eV or more under their route's top. For some lesser hop it found only a path that stays under the route's top, and no saddle. Hops in which atoms pass from site to site in a ring round the cell were left out. Each relaxed hop was traced from end to end, in steps that move no atom by more than about 1 Å, so a short one may have no points but its ends and its top. No frequencies were calculated. Each energy is a single point on 30 k-points, with a search for lower electronic states, extrapolated from a smearing of 0.15 eV. There the program solves a few k-points and interpolates to the rest, and the search's trials take a coarser mesh. The other methods are such single points on r²SCAN's deciding structures, on 30 k-points, scaled to their own volume of Mo: PBEsol (390 eV, lengths × 0.9932) and RPBE (390 eV, lengths × 1.008). Lengths, charges and moments are r²SCAN's. A route is a chain of hops that carries P on without end, at least partly along the named direction, and its migration barrier is its highest point over that defect's lowest form. A guest and its vacancy or extra atom travel together, within about half the cell's width, so routes on which they part are left out. Each activation energy counts from the lowest state in its own cell, so where the interface binds the mover it can have a higher one than the crystal and still carry more. An activation energy adds the cost of forming that defect from the lowest state of P in the same cell, with the host's atoms taken from or given to the perfect crystal.", "known_errors": "In random cases without a gap, a second search, twice as hard and on another potential, changed the easiest direction's value by 0.03 eV on average (2% of the mean value), and by over 0.1 eV in 4 of 32, and the other direction's by 0.02 eV on average (1% of the mean value), and by over 0.1 eV in 3 of 32. In tests, mostly of metals' grain boundaries, a new search in a cell of about twice the area changed the easiest direction's value by 0.15 eV on average (8% of the mean value), and by over 0.1 eV in 7 of 12, and the other direction's by 0.13 eV on average (6% of the mean value), and by over 0.1 eV in 3 of 11. One ordered boundary or interface at 0 K isn't a real one, which is more disordered and has many routes.", "lab_check": "This sort missed its lab check, of activation energies along wires' interfaces. Differences between liners or caps were off by 0.39 eV, or 128% of their measured size. Real liners and caps are often amorphous, and ours are crystals.", "clean_interface": {"method": "r²SCAN", "surface_cells_of_wire_and_partner": [6, 5], "angle_between_their_shortest_lattice_vectors_deg": 19.5, "wire_strain_percent": 0, "partner_principal_strains_percent": [2.3, 0.2], "wire_thickness_A": 13.0, "partner_thickness_A": 10.2, "wire_atoms_in_a_full_layer": 12, "wire_atoms_added_at_the_interface": -2, "wires_outer_layers": [{"atoms": 10, "spacing_from_the_partners_first_layer_A": 1.9}], "pairs_across_the_interface": {"Mo-C": {"shortest_A": 2.52, "within_2.76_A": {"pairs_per_nm2": 11.9, "mean_A": 2.53}}, "Mo-Si": {"shortest_A": 2.52, "within_3.18_A": {"pairs_per_nm2": 35.6, "mean_A": 2.62}}}, "work_of_separation_J_m2": 4.15, "parted_face": "The faces keep the interface's own arrangement or number of atoms, so they aren't both perfect.", "work_of_adhesion_against_a_perfect_face_J_m2": 3.71, "work_of_parting_one_layer_within_the_wire_J_m2": 5.89, "found_by": "learned potentials' searches over translations and the number of the wire's atoms, with the lowest forms relaxed in r²SCAN. The orientation and termination were chosen, and the interface was kept sharp."}, "doubts": ["Some of these results are doubtful; see the notes after them."], "in_the_perfect_crystal": [{"defect": "P on a site", "searched": {"PET-MAD": {"starts": 5, "forms": 1}, "r²SCAN": {"forms": 1}}, "forms": [{"form": "A", "P": {"neighbours_A": {"Mo": [2.72, 2.72, 2.72, 2.72, 2.72, 2.72, 2.72, 2.72, 3.14, 3.14, 3.14, 3.14, 3.14, 3.14]}, "next_atom_beyond_those_A": 4.45, "Voronoi_volume_A3": 15.5, "from_the_nearest_Mo_site_A": 0.0, "Bader_charge_e": -1.04}, "over_the_lowest_form_eV": {"r²SCAN": 0.0}}], "lowest_form_over_the_lowest_state_of_P_here_eV": {"r²SCAN": 0.0, "PBEsol": 0.0, "RPBE": 0.0}}, {"defect": "P in place of Mo, with one Mo vacancy", "searched": {"PET-MAD": {"starts": 25, "forms": 6, "paths": 16}, "r²SCAN": {"forms": 2, "paths": 2}}, "forms": [{"form": "A", "P": {"neighbours_A": {"Mo": [2.65, 2.65, 2.66, 2.78, 2.78, 2.79, 2.88, 2.99, 2.99, 3.0, 3.25, 3.25, 3.25]}, "next_atom_beyond_those_A": 4.29, "Voronoi_volume_A3": 17.2, "from_the_nearest_Mo_site_A": 0.19, "Bader_charge_e": -0.99}, "emptiest_Mo_site_before_it_was_emptied": {"neighbours_A": {"Mo": [2.73, 2.73, 2.73, 2.73, 2.73, 2.73, 2.73, 2.73, 3.15, 3.15, 3.15, 3.15, 3.15, 3.15]}, "next_atom_beyond_those_A": 4.46, "Voronoi_volume_A3": 15.6}, "nearest_atom_to_that_site_now_A": 2.54, "P_to_that_A": 2.54, "over_the_lowest_form_eV": {"r²SCAN": 0.0}}, {"form": "B", "P": {"neighbours_A": {"Mo": [2.66, 2.66, 2.66, 2.66, 2.76, 2.76, 2.77, 2.77, 3.12, 3.13, 3.13, 3.13, 3.23]}, "next_atom_beyond_those_A": 4.37, "Voronoi_volume_A3": 15.7, "from_the_nearest_Mo_site_A": 0.08, "Bader_charge_e": -1.08}, "emptiest_Mo_site_before_it_was_emptied": {"neighbours_A": {"Mo": [2.73, 2.73, 2.73, 2.73, 2.73, 2.73, 2.73, 2.73, 3.15, 3.15, 3.15, 3.15, 3.15, 3.15]}, "next_atom_beyond_those_A": 4.46, "Voronoi_volume_A3": 15.6}, "nearest_atom_to_that_site_now_A": 2.7, "P_to_that_A": 3.07, "over_the_lowest_form_eV": {"r²SCAN": 0.15}}], "lowest_form_over_the_lowest_state_of_P_here_eV": {"r²SCAN": 2.67, "PBEsol": 2.69, "RPBE": 2.44}, "main_hops": [{"hop": 1, "between_forms": ["A", "A"], "atoms_that_move_A": [["P", 2.36]], "P_at_the_top": {"neighbours_A": {"Mo": [2.58, 2.58, 2.58, 2.58, 2.58, 2.59]}, "next_atom_beyond_those_A": 3.43, "Voronoi_volume_A3": 18.7, "Bader_charge_e": -0.85}, "top_over_its_two_ends_eV": {"r²SCAN": [0.28, 0.28]}, "top_over_the_lowest_form_eV": {"r²SCAN": 0.28}}, {"hop": 2, "between_forms": ["A", "B"], "atoms_that_move_A": [["Mo", 2.67]], "Mo_at_the_top": {"neighbours_A": {"Mo": [2.62, 2.62, 2.72, 2.73, 2.74], "P": [2.62]}, "next_atom_beyond_those_A": 3.14, "Voronoi_volume_A3": 19.2, "Bader_charge_e": 0.23}, "top_over_its_two_ends_eV": {"r²SCAN": [1.37, 1.22]}, "top_over_the_lowest_form_eV": {"r²SCAN": 1.37}}], "lowest_route_in_any_direction": {"hops_in_a_repeat": 5, "repeat_A": 2.74, "highest_hop": 2, "migration_barrier_eV": {"r²SCAN": 1.37, "PBEsol": 1.21, "RPBE": 1.18}}}, {"defect": "P as an interstitial, or on a site beside an interstitial Mo atom", "searched": {"PET-MAD": {"starts": 39, "forms": 2, "paths": 25}, "r²SCAN": {"forms": 1, "paths": 1}}, "forms": [{"form": "A", "P": {"neighbours_A": {"Mo": [2.16, 2.16, 2.31, 2.31, 2.31, 2.31]}, "next_atom_beyond_those_A": 3.55, "Voronoi_volume_A3": 11.5, "from_the_nearest_Mo_site_A": 1.58, "Bader_charge_e": -1.06}, "over_the_lowest_form_eV": {"r²SCAN": 0.0}}], "lowest_form_over_the_lowest_state_of_P_here_eV": {"r²SCAN": 3.84, "PBEsol": 4.05, "RPBE": 3.55}, "main_hops": [{"hop": 1, "between_forms": ["A", "A"], "atoms_that_move_A": [["P", 1.57]], "P_at_the_top": {"neighbours_A": {"Mo": [2.19, 2.2, 2.2, 2.21, 2.74, 2.76, 2.78, 2.81]}, "next_atom_beyond_those_A": 3.65, "Voronoi_volume_A3": 12.1, "Bader_charge_e": -0.94}, "top_over_its_two_ends_eV": {"r²SCAN": [0.38, 0.38]}, "top_over_the_lowest_form_eV": {"r²SCAN": 0.38}}], "lowest_route_in_any_direction": {"hops_in_a_repeat": 2, "repeat_A": 3.15, "highest_hop": 1, "migration_barrier_eV": {"r²SCAN": 0.38, "PBEsol": 0.3, "RPBE": 0.31}}}], "at_the_interface": [{"defect": "P on a site", "searched": {"PET-MAD": {"starts": 27, "forms": 12}, "r²SCAN": {"forms": 1}}, "forms": [{"form": "A", "P": {"height_A": -3.56, "neighbours_A": {"Mo": [2.33, 2.44, 2.47, 2.66, 2.7, 2.75, 2.75, 2.87, 2.93]}, "next_atom_beyond_those_A": 3.19, "Voronoi_volume_A3": 14.3, "from_the_nearest_Mo_site_A": 0.44, "Bader_charge_e": -1.1}, "over_the_lowest_form_eV": {"r²SCAN": 0.0}}], "lowest_form_over_the_lowest_state_of_P_here_eV": {"r²SCAN": 0.0, "PBEsol": 0.0, "RPBE": 0.0}}, {"defect": "P in place of Mo, with one Mo vacancy", "searched": {"PET-MAD": {"starts": 249, "forms": 269, "paths": 780}, "r²SCAN": {"forms": 37, "paths": 27, "further_tops_looked_at": 39}}, "forms": [{"form": "A", "P": {"height_A": -3.55, "neighbours_A": {"Mo": [2.33, 2.45, 2.45, 2.69, 2.7, 2.71, 2.75, 2.87, 2.94]}, "next_atom_beyond_those_A": 3.17, "Voronoi_volume_A3": 14.3, "from_the_nearest_Mo_site_A": 0.46, "Bader_charge_e": -1.1}, "emptiest_Mo_site_before_it_was_emptied": {"height_A": -0.94, "neighbours_A": {"Mo": [2.45, 2.75, 3.0, 3.02, 3.05], "Si": [2.52, 2.62, 2.75], "C": [2.53]}, "next_atom_beyond_those_A": 3.13, "Voronoi_volume_A3": 16.7}, "nearest_atom_to_that_site_now_A": 2.14, "P_to_that_A": 5.58, "over_the_lowest_form_eV": {"r²SCAN": 0.0}}, {"form": "B", "P": {"height_A": -3.12, "neighbours_A": {"Mo": [2.6, 2.62, 2.63, 2.63, 2.71, 2.78, 2.79, 2.85, 2.88, 3.11, 3.25]}, "next_atom_beyond_those_A": 3.41, "Voronoi_volume_A3": 15.8, "from_the_nearest_Mo_site_A": 0.19, "Bader_charge_e": -1.09}, "emptiest_Mo_site_before_it_was_emptied": {"height_A": -0.94, "neighbours_A": {"Mo": [2.45, 2.75, 3.0, 3.02, 3.05], "Si": [2.52, 2.62, 2.75], "C": [2.53]}, "next_atom_beyond_those_A": 3.13, "Voronoi_volume_A3": 16.7}, "nearest_atom_to_that_site_now_A": 2.22, "P_to_that_A": 2.92, "over_the_lowest_form_eV": {"r²SCAN": 0.59}}, {"form": "C", "P": {"height_A": -1.37, "neighbours_A": {"Mo": [2.32, 2.33, 2.41, 2.59, 2.79], "Si": [2.48]}, "next_atom_beyond_those_A": 3.09, "Voronoi_volume_A3": 15.9, "from_the_nearest_Mo_site_A": 0.83, "Bader_charge_e": -0.98}, "emptiest_Mo_site_before_it_was_emptied": {"height_A": -0.94, "neighbours_A": {"Mo": [2.45, 2.75, 3.0, 3.02, 3.05], "Si": [2.52, 2.62, 2.75], "C": [2.53]}, "next_atom_beyond_those_A": 3.13, "Voronoi_volume_A3": 16.7}, "nearest_atom_to_that_site_now_A": 2.19, "P_to_that_A": 4.77, "over_the_lowest_form_eV": {"r²SCAN": 0.97}}, {"form": "D", "P": {"height_A": -3.08, "neighbours_A": {"Mo": [2.51, 2.59, 2.64, 2.67, 2.67, 2.7, 2.75, 2.88, 2.94, 3.11]}, "next_atom_beyond_those_A": 3.19, "Voronoi_volume_A3": 15.2, "from_the_nearest_Mo_site_A": 0.25, "Bader_charge_e": -1.05}, "emptiest_Mo_site_before_it_was_emptied": {"height_A": -0.94, "neighbours_A": {"Mo": [2.45, 2.75, 3.0, 3.02, 3.05], "Si": [2.52, 2.62, 2.75], "C": [2.53]}, "next_atom_beyond_those_A": 3.13, "Voronoi_volume_A3": 16.7}, "nearest_atom_to_that_site_now_A": 2.21, "P_to_that_A": 5.58, "over_the_lowest_form_eV": {"r²SCAN": 1.03}}, {"form": "E", "P": {"height_A": -1.41, "neighbours_A": {"Mo": [2.42, 2.45, 2.46, 2.57, 2.61, 2.69], "Si": [2.54]}, "next_atom_beyond_those_A": 3.02, "Voronoi_volume_A3": 15.6, "from_the_nearest_Mo_site_A": 1.09, "Bader_charge_e": -1.02}, "emptiest_Mo_site_before_it_was_emptied": {"height_A": -0.94, "neighbours_A": {"Mo": [2.45, 2.75, 3.0, 3.02, 3.05], "Si": [2.52, 2.62, 2.75], "C": [2.53]}, "next_atom_beyond_those_A": 3.13, "Voronoi_volume_A3": 16.7}, "nearest_atom_to_that_site_now_A": 2.26, "P_to_that_A": 4.22, "over_the_lowest_form_eV": {"r²SCAN": 1.04}}, {"form": "F", "P": {"height_A": -3.12, "neighbours_A": {"Mo": [2.5, 2.61, 2.61, 2.63, 2.68, 2.68, 2.74, 2.86, 3.03, 3.08]}, "next_atom_beyond_those_A": 3.29, "Voronoi_volume_A3": 15.5, "from_the_nearest_Mo_site_A": 0.13, "Bader_charge_e": -1.07}, "emptiest_Mo_site_before_it_was_emptied": {"height_A": -0.97, "neighbours_A": {"Mo": [2.5, 2.96, 2.99, 3.0, 3.05, 3.09, 3.16, 3.18, 3.19, 3.21], "C": [2.54], "Si": [2.55, 2.62, 2.72]}, "next_atom_beyond_those_A": 3.91, "Voronoi_volume_A3": 16.4}, "nearest_atom_to_that_site_now_A": 2.19, "P_to_that_A": 3.02, "over_the_lowest_form_eV": {"r²SCAN": 1.13}}, {"form": "G", "P": {"height_A": -1.35, "neighbours_A": {"Mo": [2.35, 2.37, 2.41, 2.49, 2.75], "Si": [2.75, 2.77], "C": [3.03]}, "next_atom_beyond_those_A": 3.48, "Voronoi_volume_A3": 16.2, "from_the_nearest_Mo_site_A": 0.8, "Bader_charge_e": -0.85}, "emptiest_Mo_site_before_it_was_emptied": {"height_A": -0.95, "neighbours_A": {"C": [2.52], "Si": [2.58, 2.63, 2.64], "Mo": [2.61, 2.63]}, "next_atom_beyond_those_A": 2.96, "Voronoi_volume_A3": 16.7}, "nearest_atom_to_that_site_now_A": 2.46, "P_to_that_A": 3.97, "over_the_lowest_form_eV": {"r²SCAN": 1.27}}, {"form": "H", "P": {"height_A": -3.45, "neighbours_A": {"Mo": [2.41, 2.47, 2.54, 2.65, 2.69, 2.71, 2.71, 2.95, 2.95]}, "next_atom_beyond_those_A": 3.22, "Voronoi_volume_A3": 15.1, "from_the_nearest_Mo_site_A": 0.35, "Bader_charge_e": -1.13}, "emptiest_Mo_site_before_it_was_emptied": {"height_A": -0.94, "neighbours_A": {"Mo": [2.45, 2.75, 3.0, 3.02, 3.05], "Si": [2.52, 2.62, 2.75], "C": [2.53]}, "next_atom_beyond_those_A": 3.13, "Voronoi_volume_A3": 16.7}, "nearest_atom_to_that_site_now_A": 1.49, "P_to_that_A": 4.02, "host_atoms_well_off_their_sites": 1, "over_the_lowest_form_eV": {"r²SCAN": 1.38}}, {"form": "I", "P": {"height_A": -3.56, "neighbours_A": {"Mo": [2.33, 2.43, 2.5, 2.63, 2.64, 2.76, 2.8, 2.96]}, "next_atom_beyond_those_A": 2.98, "Voronoi_volume_A3": 15.4, "from_the_nearest_Mo_site_A": 0.54, "Bader_charge_e": -1.08}, "emptiest_Mo_site_before_it_was_emptied": {"height_A": -3.15, "neighbours_A": {"Mo": [2.6, 2.69, 2.7, 2.73, 2.76, 2.8, 2.85, 2.91, 3.0, 3.02, 3.16, 3.21, 3.21]}, "next_atom_beyond_those_A": 4.16, "Voronoi_volume_A3": 16.0}, "nearest_atom_to_that_site_now_A": 2.37, "P_to_that_A": 2.51, "over_the_lowest_form_eV": {"r²SCAN": 1.98}}], "lowest_form_over_the_lowest_state_of_P_here_eV": {"r²SCAN": 0.86, "PBEsol": 0.95, "RPBE": 0.81}, "main_hops": [{"hop": 1, "between_forms": ["B", "C"], "atoms_that_move_A": [["Mo", 2.32], ["Mo", 2.16], ["P", 2.14]], "P_at_the_top": {"height_A": -1.68, "neighbours_A": {"Mo": [2.31, 2.36, 2.43, 2.49, 2.72], "Si": [2.7]}, "next_atom_beyond_those_A": 3.07, "Voronoi_volume_A3": 16.3, "Bader_charge_e": -0.92}, "top_over_its_two_ends_eV": {"r²SCAN": [1.81, 1.42]}, "top_over_the_lowest_form_eV": {"r²SCAN": 2.4}}, {"hop": 2, "between_forms": ["H", "I"], "atoms_that_move_A": [["Mo", 2.4], ["Mo", 1.51]], "Mo_at_the_top": {"height_A": -3.06, "neighbours_A": {"Mo": [2.52, 2.66, 2.75, 2.76, 2.77, 2.85, 3.09], "P": [2.56]}, "next_atom_beyond_those_A": 3.36, "Voronoi_volume_A3": 18.5, "Bader_charge_e": 0.2}, "top_over_its_two_ends_eV": {"r²SCAN": [1.05, 0.45]}, "top_over_the_lowest_form_eV": {"r²SCAN": 2.43}}, {"hop": 3, "between_forms": ["E", "G"], "atoms_that_move_A": [["P", 3.51]], "P_at_the_top": {"height_A": -1.36, "neighbours_A": {"Mo": [2.29, 2.32, 2.35, 2.55], "Si": [2.54]}, "next_atom_beyond_those_A": 2.97, "Voronoi_volume_A3": 16.8, "Bader_charge_e": -0.95}, "top_over_its_two_ends_eV": {"r²SCAN": [1.41, 1.17]}, "top_over_the_lowest_form_eV": {"r²SCAN": 2.45}}, {"hop": 4, "between_forms": ["one that isn't listed", "D"], "atoms_that_move_A": [["Mo", 3.36], ["P", 0.82]], "P_at_the_top": {"height_A": -2.95, "neighbours_A": {"Mo": [2.46, 2.51, 2.58, 2.62, 2.62]}, "next_atom_beyond_those_A": 2.89, "Voronoi_volume_A3": 15.4, "Bader_charge_e": -1.05}, "top_over_the_lowest_form_eV": {"r²SCAN": 2.61}}, {"hop": 5, "between_forms": ["D", "F"], "atoms_that_move_A": [["Mo", 3.31]], "Mo_at_the_top": {"height_A": -1.25, "neighbours_A": {"Mo": [2.32, 2.69, 2.76, 2.96], "Si": [2.51, 2.96]}, "next_atom_beyond_those_A": 3.08, "Voronoi_volume_A3": 19.3, "Bader_charge_e": 0.2}, "top_over_its_two_ends_eV": {"r²SCAN": [1.63, 1.53]}, "top_over_the_lowest_form_eV": {"r²SCAN": 2.66}}], "lowest_route_along_[-111]": {"hops_in_a_repeat": 17, "repeat_A": {"[-111]": 5.46, "[1-12]": 0.0}, "highest_hop": 2, "migration_barrier_eV": {"r²SCAN": 2.43, "PBEsol": 2.34, "RPBE": 2.17}}, "lowest_route_along_[1-12]": {"hops_in_a_repeat": 18, "repeat_A": {"[-111]": 2.73, "[1-12]": 7.72}, "highest_hop": 5, "migration_barrier_eV": {"r²SCAN": 2.66, "PBEsol": 2.76, "RPBE": 2.55}}}, {"defect": "P as an interstitial, or on a site beside an interstitial Mo atom", "searched": {"PET-MAD": {"starts": 272, "forms": 89, "paths": 714}, "r²SCAN": {"forms": 20, "paths": 27, "further_tops_looked_at": 54}}, "forms": [{"form": "A", "P": {"height_A": -1.44, "neighbours_A": {"Mo": [2.37, 2.39, 2.39, 2.45, 2.51, 2.58]}, "next_atom_beyond_those_A": 2.93, "Voronoi_volume_A3": 13.8, "from_the_nearest_Mo_site_A": 1.77, "Bader_charge_e": -0.97}, "over_the_lowest_form_eV": {"r²SCAN": 0.0}}, {"form": "B", "P": {"height_A": -1.44, "neighbours_A": {"Mo": [2.3, 2.31, 2.35, 2.42, 2.44, 2.46], "Si": [2.6]}, "next_atom_beyond_those_A": 2.97, "Voronoi_volume_A3": 12.6, "from_the_nearest_Mo_site_A": 1.48, "Bader_charge_e": -1.07}, "host_atoms_well_off_their_sites": 1, "over_the_lowest_form_eV": {"r²SCAN": 0.05}}, {"form": "C", "P": {"height_A": -1.5, "neighbours_A": {"Mo": [2.31, 2.33, 2.41, 2.46, 2.65, 2.74, 2.81, 2.86], "Si": [2.6]}, "next_atom_beyond_those_A": 3.28, "Voronoi_volume_A3": 13.5, "from_the_nearest_Mo_site_A": 1.22, "Bader_charge_e": -1.05}, "host_atoms_well_off_their_sites": 1, "over_the_lowest_form_eV": {"r²SCAN": 0.39}}, {"form": "D", "P": {"height_A": -1.45, "neighbours_A": {"Mo": [2.35, 2.39, 2.4, 2.42, 2.44, 2.67], "Si": [2.89, 2.92]}, "next_atom_beyond_those_A": 3.14, "Voronoi_volume_A3": 14.2, "from_the_nearest_Mo_site_A": 1.41, "Bader_charge_e": -0.95}, "host_atoms_well_off_their_sites": 1, "over_the_lowest_form_eV": {"r²SCAN": 0.7}}, {"form": "E", "P": {"height_A": -1.43, "neighbours_A": {"Mo": [2.46, 2.5, 2.52, 2.53, 2.58, 2.58, 2.85, 2.88], "Si": [2.66]}, "next_atom_beyond_those_A": 3.18, "Voronoi_volume_A3": 14.2, "from_the_nearest_Mo_site_A": 0.71, "Bader_charge_e": -1.02}, "Mo_atom_farthest_off_a_site": {"height_A": -1.24, "neighbours_A": {"Mo": [2.55, 2.63, 2.65, 2.68, 2.8, 2.99, 3.06, 3.11], "Si": [2.59, 2.9, 2.99]}, "next_atom_beyond_those_A": 3.33, "Voronoi_volume_A3": 15.8, "from_the_nearest_Mo_site_A": 1.59}, "P_to_that_A": 4.34, "host_atoms_well_off_their_sites": 3, "over_the_lowest_form_eV": {"r²SCAN": 0.97}}, {"form": "F", "P": {"height_A": -1.34, "neighbours_A": {"Mo": [2.32, 2.38, 2.4, 2.53, 2.65, 2.68], "Si": [2.5]}, "next_atom_beyond_those_A": 3.1, "Voronoi_volume_A3": 14.2, "from_the_nearest_Mo_site_A": 1.0, "Bader_charge_e": -1.06}, "Mo_atom_farthest_off_a_site": {"height_A": -1.09, "neighbours_A": {"P": [2.32], "Mo": [2.47, 2.6, 2.6, 2.79], "Si": [2.64, 2.66, 2.96]}, "next_atom_beyond_those_A": 3.0, "Voronoi_volume_A3": 14.9, "from_the_nearest_Mo_site_A": 1.4}, "P_to_that_A": 2.32, "host_atoms_well_off_their_sites": 1, "over_the_lowest_form_eV": {"r²SCAN": 1.87}}], "lowest_form_over_the_lowest_state_of_P_here_eV": {"r²SCAN": 0.69, "PBEsol": 0.86, "RPBE": 0.66}, "main_hops": [{"hop": 1, "between_forms": ["D", "one that isn't listed"], "atoms_that_move_A": [["P", 0.87]], "P_at_the_top": {"height_A": -1.45, "neighbours_A": {"Mo": [2.29, 2.33, 2.35, 2.46, 2.51, 2.76, 2.8], "Si": [2.68]}, "next_atom_beyond_those_A": 3.19, "Voronoi_volume_A3": 13.4, "Bader_charge_e": -1.03}, "top_over_the_lowest_form_eV": {"r²SCAN": 1.2}}, {"hop": 2, "between_forms": ["D", "C"], "atoms_that_move_A": [["P", 1.6], ["Mo", 1.12], ["Mo", 0.81]], "P_at_the_top": {"height_A": -1.4, "neighbours_A": {"Mo": [2.29, 2.31, 2.36, 2.38, 2.43]}, "next_atom_beyond_those_A": 2.8, "Voronoi_volume_A3": 14.0, "Bader_charge_e": -0.91}, "top_over_its_two_ends_eV": {"r²SCAN": [0.57, 0.88]}, "top_over_the_lowest_form_eV": {"r²SCAN": 1.27}}, {"hop": 3, "between_forms": ["F", "E"], "atoms_that_move_A": [["Mo", 1.91], ["Mo", 1.8], ["P", 1.71], ["Mo", 1.4], ["Mo", 1.28]], "P_at_the_top": {"height_A": -1.22, "neighbours_A": {"Mo": [2.27, 2.3, 2.4, 2.56, 2.64, 2.89], "Si": [2.35]}, "next_atom_beyond_those_A": 3.19, "Voronoi_volume_A3": 13.8, "Bader_charge_e": -1.19}, "top_over_its_two_ends_eV": {"r²SCAN": [0.35, 1.25]}, "top_over_the_lowest_form_eV": {"r²SCAN": 2.22}}], "lowest_route_along_[-111]": {"hops_in_a_repeat": 7, "repeat_A": {"[-111]": 5.46, "[1-12]": 0.0}, "highest_hop": 2, "migration_barrier_eV": {"r²SCAN": 1.27, "PBEsol": 1.24, "RPBE": 1.16}}, "lowest_route_along_[1-12]": {"highest_hop": 3, "migration_barrier_eV": {"r²SCAN": 2.22, "PBEsol": 2.34, "RPBE": 2.11}}}], "result": {"in the perfect crystal": {"carried_in_r²SCAN_by": "P in place of Mo, with one Mo vacancy", "activation_energy_eV": {"r²SCAN": 4.04, "PBEsol": 3.9, "RPBE": 3.62}}, "along [-111]": {"carried_in_r²SCAN_by": "P as an interstitial, or on a site beside an interstitial Mo atom", "activation_energy_eV": {"r²SCAN": 1.95, "PBEsol": 2.1, "RPBE": 1.82}}, "along [1-12]": {"carried_in_r²SCAN_by": "P as an interstitial, or on a site beside an interstitial Mo atom", "activation_energy_eV": {"r²SCAN": 2.91, "PBEsol": 3.2, "RPBE": 2.77}}, "segregation_energy_eV_negative_if_bound": {"r²SCAN": -1.26, "PBEsol": -1.18, "RPBE": -1.19}, "easiest_top_over_the_lowest_state_in_the_perfect_crystal_eV": {"r²SCAN": 0.69, "PBEsol": 0.92, "RPBE": 0.63}, "easiest_direction_less_the_perfect_crystal_eV": {"r²SCAN": -2.08, "PBEsol": -1.81, "RPBE": -1.81}, "agreement": "The methods agree on the sign. In r²SCAN, PBEsol and RPBE the activation energy is lower along the interface. They span 0.27 eV, or 13% of the largest.", "with_the_segregation_energy_counted": {"about": "That difference plus the segregation energy is the change in the activation energy of the flux of P, while it's dilute and in equilibrium with the perfect crystal. A strongly bound one soon fills its sites, and then gains less.", "easiest_direction_less_the_perfect_crystal_eV": {"r²SCAN": -3.35, "PBEsol": -2.99, "RPBE": -2.99}, "agreement": "The methods agree on the sign. In r²SCAN, PBEsol and RPBE that flux has a lower activation energy along the interface. They span 0.36 eV, or 11% of the largest."}, "second_code": "On the same structures and the relaxations' k-points, r²SCAN gives the easiest route a migration barrier of 1.27 eV in our DFT code and 1.27 eV in VASP, 0% apart.", "log10_rates": {"about": "The common logarithm of (kT/h) exp(−E/kT), per second, with that activation energy as E. The prefactor is assumed, and entropies and correlation are left out, so it may be off by a few powers of ten.", "at_100_C": {"easiest direction": {"r²SCAN": -13.4, "PBEsol": -15.5, "RPBE": -11.7, "spread": 3.8}, "perfect crystal": {"r²SCAN": -41.7, "PBEsol": -39.8, "RPBE": -36.0, "spread": 5.7}}, "at_400_C": {"easiest direction": {"r²SCAN": -1.5, "PBEsol": -2.6, "RPBE": -0.5, "spread": 2.1}, "perfect crystal": {"r²SCAN": -17.1, "PBEsol": -16.1, "RPBE": -14.0, "spread": 3.1}}}}, "structures": {"of": "P as an interstitial, or on a site beside an interstitial Mo atom, at the interface, relaxed in r²SCAN", "cell_A": [[-2.7286, 7.7175, 0.0], [-10.9142, 0.0, 0.0], [0.1092, -0.5503, 23.1472]], "interface_at_z_A": 11.57, "symbols": "Si Si Si Si Si Si Si Si Si Si C C C C C C C C C C Mo Mo Mo Mo Mo Mo Mo Mo Mo Mo Mo Mo Si Si Si Si Si Si Si Si Si Si C C C C C C C C C C Si Si Si Si Si Si Si Si Si Si C C C C C C C C C C Si Si Si Si Si Si Si Si Si Si C C C C C C C C C C Mo Mo Mo Mo Mo Mo Mo Mo Mo Mo Mo Mo Mo Mo Mo Mo Mo Mo Mo Mo Mo Mo Mo Mo Mo Mo Mo Mo Mo Mo Mo Mo Mo Mo Mo Mo Mo Mo Mo Mo Mo Mo Mo Mo Mo Mo Mo Mo Mo Mo Mo Mo Mo Mo Mo Mo Mo Mo P", "lowest_form_A": [[2.73, -4.57, 20.08], [2.73, -1.49, 20.02], [5.46, -6.15, 20.09], [5.44, -3.02, 20.08], [8.15, -7.68, 20.03], [8.19, -4.57, 20.08], [8.18, -1.49, 20.02], [10.92, -6.15, 20.09], [10.9, -3.02, 20.08], [2.69, -7.68, 20.03], [3.64, -3.02, 20.58], [6.36, -7.69, 20.55], [6.38, -4.57, 20.77], [6.39, -1.48, 20.67], [9.07, -6.13, 20.8], [9.09, -3.02, 20.58], [11.82, -7.69, 20.55], [11.84, -4.57, 20.77], [0.93, -1.48, 20.67], [3.62, -6.13, 20.8], [1.3, -2.69, 22.59], [3.32, -7.82, 22.62], [2.3, -5.28, 22.69], [4.06, -2.7, 22.7], [6.01, -7.83, 22.69], [5.06, -5.27, 22.64], [6.76, -2.69, 22.59], [8.78, -7.82, 22.62], [7.76, -5.28, 22.69], [9.51, -2.7, 22.7], [11.47, -7.83, 22.69], [10.52, -5.27, 22.64], [2.61, -7.67, 12.5], [2.61, -4.57, 12.48], [2.6, -1.49, 12.52], [5.4, -6.15, 12.6], [5.31, -3.08, 12.56], [8.07, -7.69, 12.59], [8.06, -4.6, 12.57], [8.01, -1.55, 12.63], [10.76, -6.13, 12.48], [10.74, -2.98, 12.62], [3.52, -6.12, 13.12], [3.51, -3.04, 13.16], [6.27, -7.69, 13.22], [6.26, -4.6, 13.2], [6.23, -1.53, 13.22], [8.98, -6.14, 13.17], [8.96, -3.06, 13.22], [11.7, -7.67, 13.12], [11.7, -4.59, 13.11], [0.79, -1.47, 13.19], [0.83, -1.49, 15.06], [3.55, -6.12, 15.03], [3.55, -3.04, 15.05], [6.29, -7.68, 15.09], [6.28, -4.59, 15.08], [6.28, -1.51, 15.09], [9.01, -6.13, 15.06], [9.01, -3.05, 15.1], [11.74, -7.67, 15.03], [11.74, -4.59, 15.02], [4.48, -7.66, 15.66], [4.47, -4.59, 15.66], [4.47, -1.51, 15.68], [7.21, -6.14, 15.68], [7.2, -3.06, 15.68], [9.94, -7.67, 15.65], [9.94, -4.59, 15.66], [9.94, -1.5, 15.66], [12.66, -6.13, 15.63], [1.74, -3.05, 15.64], [1.77, -3.05, 17.54], [4.5, -7.66, 17.55], [4.49, -4.58, 17.57], [4.5, -1.51, 17.57], [7.23, -6.13, 17.57], [7.23, -3.05, 17.57], [9.97, -7.67, 17.55], [9.96, -4.58, 17.57], [9.96, -1.5, 17.56], [12.68, -6.12, 17.55], [2.68, -1.5, 18.12], [5.41, -6.11, 18.18], [5.43, -3.05, 18.18], [8.17, -7.67, 18.15], [8.15, -4.6, 18.18], [8.14, -1.5, 18.12], [10.87, -6.12, 18.18], [10.89, -3.04, 18.16], [2.7, -7.66, 18.14], [2.68, -4.6, 18.17], [11.31, -3.41, 1.7], [10.43, -0.85, 1.71], [12.25, -5.98, 1.67], [3.11, -3.44, 1.66], [2.21, -0.86, 1.71], [4.06, -6.0, 1.71], [5.85, -3.41, 1.7], [4.97, -0.85, 1.72], [6.79, -5.98, 1.68], [8.57, -3.44, 1.66], [7.66, -0.86, 1.71], [9.51, -6.0, 1.71], [10.43, -4.7, 3.9], [9.52, -2.13, 3.92], [11.34, -7.28, 3.92], [2.25, -4.7, 3.91], [1.35, -2.14, 3.91], [3.15, -7.28, 3.9], [4.97, -4.7, 3.9], [4.07, -2.12, 3.92], [5.88, -7.28, 3.93], [7.7, -4.7, 3.91], [6.8, -2.14, 3.91], [8.61, -7.28, 3.92], [9.52, -5.98, 6.12], [8.65, -3.42, 6.14], [7.72, -0.84, 6.11], [12.28, -5.96, 6.09], [11.37, -3.42, 6.13], [10.47, -0.85, 6.12], [4.07, -5.97, 6.13], [3.19, -3.4, 6.12], [2.26, -0.83, 6.11], [6.82, -5.97, 6.12], [5.91, -3.41, 6.13], [5.01, -0.84, 6.14], [8.62, -7.3, 8.43], [7.77, -4.7, 8.38], [6.92, -2.14, 8.42], [11.35, -7.23, 8.22], [10.43, -4.72, 8.36], [9.66, -2.13, 8.39], [3.21, -7.29, 8.35], [2.33, -4.66, 8.35], [1.46, -2.17, 8.38], [5.88, -7.19, 8.33], [5.01, -4.63, 8.36], [4.16, -2.05, 8.4], [8.84, -3.17, 10.58], [3.45, -3.07, 10.61], [6.09, -1.53, 10.69], [0.65, -1.4, 10.64], [6.46, -7.8, 10.61], [11.41, -8.22, 10.53], [9.05, -6.08, 10.63], [4.04, -6.14, 10.53], [6.33, -4.55, 10.62], [11.53, -4.13, 10.6], [1.69, -6.21, 10.14]], "top_of_the_easiest_route_A": [[2.73, -4.57, 20.08], [2.73, -1.49, 20.02], [5.46, -6.15, 20.09], [5.44, -3.02, 20.08], [8.15, -7.68, 20.03], [8.19, -4.57, 20.08], [8.18, -1.49, 20.02], [10.92, -6.15, 20.09], [10.9, -3.02, 20.08], [2.69, -7.68, 20.03], [3.64, -3.02, 20.58], [6.36, -7.69, 20.55], [6.38, -4.57, 20.77], [6.39, -1.48, 20.67], [9.07, -6.13, 20.8], [9.09, -3.02, 20.58], [11.82, -7.69, 20.55], [11.84, -4.57, 20.77], [0.93, -1.48, 20.67], [3.62, -6.13, 20.8], [1.3, -2.69, 22.59], [3.32, -7.82, 22.62], [2.3, -5.28, 22.69], [4.06, -2.7, 22.7], [6.01, -7.83, 22.69], [5.06, -5.27, 22.64], [6.76, -2.69, 22.59], [8.78, -7.82, 22.62], [7.76, -5.28, 22.69], [9.51, -2.7, 22.7], [11.47, -7.83, 22.69], [10.52, -5.27, 22.64], [2.6, -7.68, 12.59], [2.7, -4.68, 12.53], [2.68, -1.54, 12.48], [5.42, -6.21, 12.57], [5.43, -3.13, 12.6], [8.14, -7.74, 12.6], [8.11, -4.68, 12.55], [8.09, -1.58, 12.62], [10.82, -6.28, 12.59], [10.79, -3.12, 12.43], [3.6, -6.2, 13.2], [3.58, -3.11, 13.14], [6.32, -7.74, 13.2], [6.32, -4.67, 13.2], [6.31, -1.57, 13.23], [9.04, -6.2, 13.2], [9.02, -3.14, 13.16], [11.74, -7.76, 13.26], [11.76, -4.66, 13.06], [0.84, -1.56, 13.08], [0.86, -1.55, 15.0], [3.6, -6.18, 15.07], [3.59, -3.09, 15.04], [6.32, -7.73, 15.07], [6.32, -4.64, 15.08], [6.32, -1.56, 15.1], [9.05, -6.18, 15.08], [9.05, -3.1, 15.05], [11.77, -7.74, 15.11], [11.78, -4.64, 15.01], [4.51, -7.73, 15.64], [4.51, -4.63, 15.66], [4.51, -1.55, 15.67], [7.24, -6.18, 15.68], [7.25, -3.1, 15.67], [9.96, -7.72, 15.68], [9.98, -4.64, 15.65], [9.98, -1.56, 15.65], [12.69, -6.17, 15.66], [1.78, -3.1, 15.61], [1.79, -3.07, 17.53], [4.52, -7.7, 17.54], [4.52, -4.61, 17.57], [4.52, -1.54, 17.56], [7.24, -6.16, 17.58], [7.26, -3.08, 17.56], [9.98, -7.7, 17.57], [9.98, -4.61, 17.57], [9.99, -1.54, 17.56], [12.7, -6.15, 17.57], [2.7, -1.53, 18.11], [5.42, -6.14, 18.18], [5.46, -3.07, 18.17], [8.18, -7.7, 18.16], [8.17, -4.62, 18.18], [8.17, -1.53, 18.12], [10.88, -6.14, 18.18], [10.92, -3.07, 18.17], [2.72, -7.69, 18.14], [2.7, -4.62, 18.17], [11.29, -3.39, 1.7], [10.41, -0.82, 1.71], [12.24, -5.96, 1.67], [3.1, -3.41, 1.66], [2.2, -0.84, 1.7], [4.04, -5.98, 1.71], [5.84, -3.39, 1.7], [4.96, -0.82, 1.72], [6.78, -5.96, 1.68], [8.55, -3.41, 1.66], [7.65, -0.84, 1.71], [9.5, -5.98, 1.71], [10.4, -4.66, 3.9], [9.49, -2.08, 3.92], [11.3, -7.23, 3.92], [2.22, -4.65, 3.9], [1.32, -2.09, 3.9], [3.12, -7.22, 3.9], [4.96, -4.66, 3.9], [4.04, -2.07, 3.93], [5.86, -7.23, 3.93], [7.68, -4.66, 3.92], [6.77, -2.09, 3.92], [8.58, -7.24, 3.91], [9.48, -5.9, 6.15], [8.6, -3.35, 6.12], [7.68, -0.77, 6.12], [12.23, -5.9, 6.1], [11.32, -3.34, 6.11], [10.4, -0.76, 6.1], [4.03, -5.9, 6.12], [3.17, -3.34, 6.1], [2.22, -0.74, 6.08], [6.78, -5.91, 6.14], [5.87, -3.35, 6.14], [4.96, -0.78, 6.14], [8.55, -7.24, 8.42], [7.74, -4.61, 8.4], [6.87, -2.09, 8.41], [11.25, -7.11, 8.3], [10.4, -4.59, 8.37], [9.58, -2.03, 8.36], [3.05, -7.18, 8.38], [2.28, -4.58, 8.31], [1.34, -1.97, 8.17], [5.78, -7.12, 8.39], [4.95, -4.6, 8.37], [4.14, -1.98, 8.41], [8.81, -3.15, 10.6], [3.83, -3.21, 10.66], [6.15, -1.51, 10.69], [0.45, -1.26, 10.62], [6.52, -7.75, 10.66], [11.66, -8.1, 10.56], [9.12, -6.14, 10.6], [3.8, -6.2, 10.6], [6.32, -4.72, 10.62], [11.96, -5.46, 10.55], [1.52, -3.23, 10.18]]}, "notes_on_the_results": {"doubts": ["For P as an interstitial, or on a site beside an interstitial Mo atom, at the interface: its highest hop along [1-12] moves 5 atoms at once, by 8.1 Å in all, in a cell only 8.2 Å wide, so its barrier may depend on that width."]}, "run_times": ["search for forms and paths on the learned potential PET-MAD, 46 runs (127 to 151 atoms): 2 to 2,021 s each on 8 vCPUs (AMD EPYC, AMD EPYC 9755, Intel Xeon).", "search for forms and paths on the learned potential PET-MAD, 3 runs (149 to 151 atoms): 113 to 6,513 s each on 16 vCPUs (AMD EPYC, AMD EPYC 9755).", "force constants on the learned potential PET-MAD, from which DFT's optimiser starts, 35 runs (149 to 151 atoms): 43 to 352 s each on 8 vCPUs (AMD EPYC, AMD EPYC 9755, Intel Xeon).", "r²SCAN relaxations of forms, paths and saddles in our DFT code, 50 runs (149 to 151 atoms): 11 to 307 s each on one H100.", "r²SCAN single point, with a search for lower electronic states, in our DFT code, 31 runs (127 to 151 atoms): 32 to 62 s each on one H100.", "PBEsol stresses of the perfect crystal, for its lattice, in our DFT code (1 atoms): 5 s on 16 vCPUs (AMD EPYC).", "PBEsol single point, with a search for lower electronic states, in our DFT code, 15 runs (127 to 151 atoms): 20 to 27 s each on one H100.", "RPBE stresses of the perfect crystal, for its lattice, in our DFT code (1 atoms): 4 s on 16 vCPUs (AMD EPYC).", "RPBE single point, with a search for lower electronic states, in our DFT code, 15 runs (127 to 151 atoms): 17 to 30 s each on one H100.", "r²SCAN single point, with a search for lower electronic states, in our DFT code (150 atoms): 35 s on one H200.", "PBEsol single point, with a search for lower electronic states, in our DFT code, 2 runs (128 to 150 atoms): 23 to 24 s each on one H200.", "RPBE single point, with a search for lower electronic states, in our DFT code, 2 runs (128 to 150 atoms): 18 to 21 s each on one H200.", "r²SCAN relaxations of forms, paths and saddles in our DFT code, 7 runs (127 to 129 atoms): 489 to 1,175 s each on 8 vCPUs (AMD EPYC 9755).", "r²SCAN single point, with a search for lower electronic states, in our DFT code (128 atoms): 265 s on 16 vCPUs (AMD EPYC)."]}